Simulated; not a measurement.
{"series": "Wet etching by HF, with 6 further water molecules: MH₂ with two M′H₃ groups, one of which leaves", "what_changes": "the elements M and M′", "about": "These values are gathered from the members' own records, and the series may have further members that aren't given here. A pair of members is compared in the methods that have both. The methods disagree on it if two put it in opposite orders, each by more than any stated margin, and it's otherwise too close to tell if one is within that margin. Signs are counted likewise. A percentage is null where the mean size is within the margin. Agreement between methods doesn't show that they're right.", "quantities": [{"quantity": "the free-energy barrier at 25 °C, in kJ/mol, as the largest rise from the separate reactants, their complex or an intermediate", "methods_and_checks": ["Each cluster is a free molecule, whose name gives the bond that breaks after a dash, or as atoms 1 and 2 of its SMILES, and one step's rate isn't a film's etch rate. The functionals' values are def2-TZVPD single points by PySCF 2.15.1, in SMD water unless another continuum is named, on B3LYP-D4's structures, which a learned potential proposed, and with B3LYP-D4's vibrations. Any CCSD(T) is Psi4 1.11's DLPNO, with MP2's correction to the basis limit and ωB97M-V's solvation. The separate reactants are the cluster alone, and the etchant with its waters, each at 1 mol/L but for water, which is pure. Every method's barrier is along the path whose top is the lowest found by ωB97M-V, though it may start from a minimum beside that path, and every method's highest free energy is on that same path, which needn't be the lowest by the other methods. These calculations missed their check against measurements. ωB97M-V's barriers are 13 kJ/mol (17%) off on average for molecules in water, and order 49 of 53 clearly different pairs rightly, but its differences are about as far off as the measured ones are large. Against films' etch rates it's 27 kJ/mol (30%) off for Si, Ge and their compounds, and 44 (54%) too low for metals' oxides. It orders only 24 of 35 clear pairs of films rightly, and wrongly makes nitride faster than silica in dilute HF, and Ge slower than Si in H₂O₂."], "members": [{"member": "SiH₂(SiH₃)–SiH₃", "note": "Associative.", "ωB97M-V": 104.3, "PBE0-D3(BJ)": 111.0, "r²SCAN-D4": 105.5, "LC-ωPBE-D3(BJ)": 118.3, "ωB97M-V in C-PCM": 113.6}, {"member": "SiH₂(GeH₃)–GeH₃", "note": "Associative. Its record lists a doubt.", "ωB97M-V": 87.2, "PBE0-D3(BJ)": 98.3, "r²SCAN-D4": 90.8, "LC-ωPBE-D3(BJ)": 110.6, "ωB97M-V in C-PCM": 103.1}, {"member": "GeH₂(SiH₃)–SiH₃", "note": "Direct.", "ωB97M-V": 169.4, "PBE0-D3(BJ)": 170.9, "r²SCAN-D4": 165.3, "LC-ωPBE-D3(BJ)": 179.2, "ωB97M-V in C-PCM": 178.3}, {"member": "GeH₂(GeH₃)–GeH₃", "note": "Direct.", "ωB97M-V": 154.5, "PBE0-D3(BJ)": 163.4, "r²SCAN-D4": 152.4, "LC-ωPBE-D3(BJ)": 168.4, "ωB97M-V in C-PCM": 166.7}], "agreement": {"margin": 4.0, "all methods": {"on_each_member's_sign": {"agree": 4, "disagree": 0}, "on_each_pair's_order": {"agree": 6, "disagree": 0}}, "PBE0-D3(BJ) against ωB97M-V": {"on_each_member's_sign": {"agree": 4, "disagree": 0}, "on_each_pair's_order": {"agree": 6, "disagree": 0}, "mean_difference": 7.05, "mean_absolute_difference_as_percent_of_the_mean_size": 5.5, "mean_absolute_difference_in_changes_between_members_as_percent_of_their_mean_size": 10.4}, "r²SCAN-D4 against ωB97M-V": {"on_each_member's_sign": {"agree": 4, "disagree": 0}, "on_each_pair's_order": {"agree": 6, "disagree": 0}, "mean_difference": -0.35, "mean_absolute_difference_as_percent_of_the_mean_size": 2.1, "mean_absolute_difference_in_changes_between_members_as_percent_of_their_mean_size": 8.9}, "LC-ωPBE-D3(BJ) against ωB97M-V": {"on_each_member's_sign": {"agree": 4, "disagree": 0}, "on_each_pair's_order": {"agree": 6, "disagree": 0}, "mean_difference": 15.3, "mean_absolute_difference_as_percent_of_the_mean_size": 11.9, "mean_absolute_difference_in_changes_between_members_as_percent_of_their_mean_size": 13.8}, "ωB97M-V in C-PCM against ωB97M-V": {"on_each_member's_sign": {"agree": 4, "disagree": 0}, "on_each_pair's_order": {"agree": 6, "disagree": 0}, "mean_difference": 11.6, "mean_absolute_difference_as_percent_of_the_mean_size": 9.0, "mean_absolute_difference_in_changes_between_members_as_percent_of_their_mean_size": 8.1}}}, {"quantity": "the path's highest free energy above the separate reactants at 25 °C, in kJ/mol", "methods_and_checks": ["Each cluster is a free molecule, whose name gives the bond that breaks after a dash, or as atoms 1 and 2 of its SMILES, and one step's rate isn't a film's etch rate. The functionals' values are def2-TZVPD single points by PySCF 2.15.1, in SMD water unless another continuum is named, on B3LYP-D4's structures, which a learned potential proposed, and with B3LYP-D4's vibrations. Any CCSD(T) is Psi4 1.11's DLPNO, with MP2's correction to the basis limit and ωB97M-V's solvation. The separate reactants are the cluster alone, and the etchant with its waters, each at 1 mol/L but for water, which is pure. Every method's barrier is along the path whose top is the lowest found by ωB97M-V, though it may start from a minimum beside that path, and every method's highest free energy is on that same path, which needn't be the lowest by the other methods. These calculations missed their check against measurements. ωB97M-V's barriers are 13 kJ/mol (17%) off on average for molecules in water, and order 49 of 53 clearly different pairs rightly, but its differences are about as far off as the measured ones are large. Against films' etch rates it's 27 kJ/mol (30%) off for Si, Ge and their compounds, and 44 (54%) too low for metals' oxides. It orders only 24 of 35 clear pairs of films rightly, and wrongly makes nitride faster than silica in dilute HF, and Ge slower than Si in H₂O₂."], "members": [{"member": "SiH₂(SiH₃)–SiH₃", "ωB97M-V": 104.3, "PBE0-D3(BJ)": 111.0, "r²SCAN-D4": 105.5, "LC-ωPBE-D3(BJ)": 118.3, "ωB97M-V in C-PCM": 113.6}, {"member": "SiH₂(GeH₃)–GeH₃", "ωB97M-V": 87.2, "PBE0-D3(BJ)": 98.3, "r²SCAN-D4": 90.8, "LC-ωPBE-D3(BJ)": 110.6, "ωB97M-V in C-PCM": 103.1}, {"member": "GeH₂(SiH₃)–SiH₃", "ωB97M-V": 169.4, "PBE0-D3(BJ)": 170.9, "r²SCAN-D4": 165.3, "LC-ωPBE-D3(BJ)": 179.2, "ωB97M-V in C-PCM": 178.3}, {"member": "GeH₂(GeH₃)–GeH₃", "ωB97M-V": 154.5, "PBE0-D3(BJ)": 163.4, "r²SCAN-D4": 152.4, "LC-ωPBE-D3(BJ)": 168.4, "ωB97M-V in C-PCM": 166.7}], "agreement": {"margin": 4.0, "all methods": {"on_each_member's_sign": {"agree": 4, "disagree": 0}, "on_each_pair's_order": {"agree": 6, "disagree": 0}}, "PBE0-D3(BJ) against ωB97M-V": {"on_each_member's_sign": {"agree": 4, "disagree": 0}, "on_each_pair's_order": {"agree": 6, "disagree": 0}, "mean_difference": 7.05, "mean_absolute_difference_as_percent_of_the_mean_size": 5.5, "mean_absolute_difference_in_changes_between_members_as_percent_of_their_mean_size": 10.4}, "r²SCAN-D4 against ωB97M-V": {"on_each_member's_sign": {"agree": 4, "disagree": 0}, "on_each_pair's_order": {"agree": 6, "disagree": 0}, "mean_difference": -0.35, "mean_absolute_difference_as_percent_of_the_mean_size": 2.1, "mean_absolute_difference_in_changes_between_members_as_percent_of_their_mean_size": 8.9}, "LC-ωPBE-D3(BJ) against ωB97M-V": {"on_each_member's_sign": {"agree": 4, "disagree": 0}, "on_each_pair's_order": {"agree": 6, "disagree": 0}, "mean_difference": 15.3, "mean_absolute_difference_as_percent_of_the_mean_size": 11.9, "mean_absolute_difference_in_changes_between_members_as_percent_of_their_mean_size": 13.8}, "ωB97M-V in C-PCM against ωB97M-V": {"on_each_member's_sign": {"agree": 4, "disagree": 0}, "on_each_pair's_order": {"agree": 6, "disagree": 0}, "mean_difference": 11.6, "mean_absolute_difference_as_percent_of_the_mean_size": 9.0, "mean_absolute_difference_in_changes_between_members_as_percent_of_their_mean_size": 8.1}}}, {"quantity": "the free energy of the whole reaction with the neutral reagent, between separate molecules with no explicit water at 25 °C, in kJ/mol", "methods_and_checks": ["Each cluster is a free molecule, whose name gives the bond that breaks after a dash, or as atoms 1 and 2 of its SMILES, and one step's rate isn't a film's etch rate. The functionals' values are def2-TZVPD single points by PySCF 2.15.1, in SMD water unless another continuum is named, on B3LYP-D4's structures, which a learned potential proposed, and with B3LYP-D4's vibrations. Any CCSD(T) is Psi4 1.11's DLPNO, with MP2's correction to the basis limit and ωB97M-V's solvation. The separate reactants are the cluster alone, and the etchant with its waters, each at 1 mol/L but for water, which is pure.", "Against eight measured equilibria, ωB97M-V's net reactions are 28 kJ/mol (109%) too favourable for the four in which HF replaces a borate's OH, and 6 (47%) off on average for the rest.", "Against the NBS tables (Wagman et al., J. Phys. Chem. Ref. Data 11, Suppl. 2, 1982), ωB97M-V in SMD hydrates a lone HF 14 kJ/mol (43%) too weakly, and a water 4 kJ/mol (16%) too strongly, which by itself makes the side with HF too high."], "members": [{"member": "SiH₂(SiH₃)–SiH₃", "ωB97M-V": -104.9, "PBE0-D3(BJ)": -81.4, "r²SCAN-D4": -97.3, "LC-ωPBE-D3(BJ)": -89.7, "CCSD(T)": -98.3, "ωB97M-V in C-PCM": -106.2}, {"member": "SiH₂(GeH₃)–GeH₃", "ωB97M-V": -91.7, "PBE0-D3(BJ)": -72.5, "r²SCAN-D4": -87.4, "LC-ωPBE-D3(BJ)": -81.4, "CCSD(T)": -86.2, "ωB97M-V in C-PCM": -91.9}, {"member": "GeH₂(SiH₃)–SiH₃", "ωB97M-V": -35.2, "PBE0-D3(BJ)": -17.0, "r²SCAN-D4": -30.0, "LC-ωPBE-D3(BJ)": -25.3, "CCSD(T)": -23.0, "ωB97M-V in C-PCM": -32.1}, {"member": "GeH₂(GeH₃)–GeH₃", "ωB97M-V": -25.9, "PBE0-D3(BJ)": -11.1, "r²SCAN-D4": -23.6, "LC-ωPBE-D3(BJ)": -20.6, "CCSD(T)": -14.6, "ωB97M-V in C-PCM": -20.6}], "agreement": {"margin": 4.0, "all methods": {"on_each_member's_sign": {"agree": 4, "disagree": 0}, "on_each_pair's_order": {"agree": 6, "disagree": 0}}, "PBE0-D3(BJ) against ωB97M-V": {"on_each_member's_sign": {"agree": 4, "disagree": 0}, "on_each_pair's_order": {"agree": 6, "disagree": 0}, "mean_difference": 18.9, "mean_absolute_difference_as_percent_of_the_mean_size": 29.4, "mean_absolute_difference_in_changes_between_members_as_percent_of_their_mean_size": 9.2}, "r²SCAN-D4 against ωB97M-V": {"on_each_member's_sign": {"agree": 4, "disagree": 0}, "on_each_pair's_order": {"agree": 6, "disagree": 0}, "mean_difference": 4.85, "mean_absolute_difference_as_percent_of_the_mean_size": 7.5, "mean_absolute_difference_in_changes_between_members_as_percent_of_their_mean_size": 5.7}, "LC-ωPBE-D3(BJ) against ωB97M-V": {"on_each_member's_sign": {"agree": 4, "disagree": 0}, "on_each_pair's_order": {"agree": 6, "disagree": 0}, "mean_difference": 10.2, "mean_absolute_difference_as_percent_of_the_mean_size": 15.8, "mean_absolute_difference_in_changes_between_members_as_percent_of_their_mean_size": 10.3}, "CCSD(T) against ωB97M-V": {"on_each_member's_sign": {"agree": 4, "disagree": 0}, "on_each_pair's_order": {"agree": 6, "disagree": 0}, "mean_difference": 8.9, "mean_absolute_difference_as_percent_of_the_mean_size": 13.8, "mean_absolute_difference_in_changes_between_members_as_percent_of_their_mean_size": 8.4}, "ωB97M-V in C-PCM against ωB97M-V": {"on_each_member's_sign": {"agree": 4, "disagree": 0}, "on_each_pair's_order": {"agree": 6, "disagree": 0}, "mean_difference": 1.72, "mean_absolute_difference_as_percent_of_the_mean_size": 3.8, "mean_absolute_difference_in_changes_between_members_as_percent_of_their_mean_size": 7.9}}}]}